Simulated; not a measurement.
{"series": "A molecule parts over two of the surface's atoms (the etchant: HX; the proton's relay: none; the surface: GaN(0001), with three X for every four top Ga atoms; the site: 2; the cation's halogens: X; the atoms to which its halves are drawn: Ga and N)", "what_changes": "the halogen X", "about": "These values are gathered from the members' own records, and the series may have further members that aren't given here. A pair of members is compared in the methods that have both. The methods disagree on it if two put it in opposite orders, each by more than any stated margin, and it's otherwise too close to tell if one is within that margin. Signs are counted likewise. A percentage is null where the mean size is within the margin. Agreement between methods doesn't show that they're right.", "quantities": [{"quantity": "the barrier from the lowest earlier minimum on the surface to the saddle, in eV", "methods_and_checks": ["Plane-wave PAW DFT on slabs in the DFT code, with no zero-point terms. A learned potential proposed the structures, r²SCAN+rVV10 converged them, and any other method is a single point on those. This sort of step hasn't been checked against measurements. Where 17 saddles from the same search were set against experiments, mostly for small molecules on silicon and metals, r²SCAN+rVV10's energy from the gas was off by 0.38 eV on average (70% of their mean size), and too low in 16. RPBE has no dispersion term, so can put a state that dispersion binds, as it does a large adsorbed molecule, far too high. The methods' agreement is therefore also counted without it."], "members": [{"member": "F", "note": "Its own record lists a doubt. Its path starts after some of the surface's atoms have changed their bonds, whose barrier wasn't calculated.", "r²SCAN+rVV10": 1.35, "HSE06-D3(BJ)": 1.39, "rev-vdW-DF2": 1.39, "RPBE": 1.4, "ωB97M-V": 1.44}, {"member": "Cl", "note": "Its own record lists a doubt. Its path starts after some of the surface's atoms have changed their bonds, whose barrier wasn't calculated. In its path's product the new halogen lies nearer to a second cation, Ga92.", "r²SCAN+rVV10": 2.03, "HSE06-D3(BJ)": 2.05, "rev-vdW-DF2": 2.13, "RPBE": 2.98, "ωB97M-V": 2.25}], "agreement": {"margin": 0.03, "all methods but RPBE": {"on_each_member's_sign": {"agree": 2, "disagree": 0}, "on_each_pair's_order": {"agree": 1, "disagree": 0}}, "all methods": {"on_each_member's_sign": {"agree": 2, "disagree": 0}, "on_each_pair's_order": {"agree": 1, "disagree": 0}}, "HSE06-D3(BJ) against r²SCAN+rVV10": {"on_each_member's_sign": {"agree": 2, "disagree": 0}, "on_each_pair's_order": {"agree": 1, "disagree": 0}, "mean_difference": 0.03, "mean_absolute_difference_as_percent_of_the_mean_size": 1.8, "mean_absolute_difference_in_changes_between_members_as_percent_of_their_mean_size": 2.9}, "rev-vdW-DF2 against r²SCAN+rVV10": {"on_each_member's_sign": {"agree": 2, "disagree": 0}, "on_each_pair's_order": {"agree": 1, "disagree": 0}, "mean_difference": 0.07, "mean_absolute_difference_as_percent_of_the_mean_size": 4.1, "mean_absolute_difference_in_changes_between_members_as_percent_of_their_mean_size": 8.8}, "ωB97M-V against r²SCAN+rVV10": {"on_each_member's_sign": {"agree": 2, "disagree": 0}, "on_each_pair's_order": {"agree": 1, "disagree": 0}, "mean_difference": 0.155, "mean_absolute_difference_as_percent_of_the_mean_size": 9.2, "mean_absolute_difference_in_changes_between_members_as_percent_of_their_mean_size": 19.1}, "RPBE against r²SCAN+rVV10": {"on_each_member's_sign": {"agree": 2, "disagree": 0}, "on_each_pair's_order": {"agree": 1, "disagree": 0}, "mean_difference": 0.5, "mean_absolute_difference_as_percent_of_the_mean_size": 29.6, "mean_absolute_difference_in_changes_between_members_as_percent_of_their_mean_size": 132.4}}}, {"quantity": "the largest rise on the whole way from the reactants to the products, any desorption included, in eV", "methods_and_checks": ["Plane-wave PAW DFT on slabs in the DFT code, with no zero-point terms. A learned potential proposed the structures, r²SCAN+rVV10 converged them, and any other method is a single point on those. This sort of step hasn't been checked against measurements. Where 17 saddles from the same search were set against experiments, mostly for small molecules on silicon and metals, r²SCAN+rVV10's energy from the gas was off by 0.38 eV on average (70% of their mean size), and too low in 16. RPBE has no dispersion term, so can put a state that dispersion binds, as it does a large adsorbed molecule, far too high. The methods' agreement is therefore also counted without it."], "members": [{"member": "F", "note": "Its own record lists a doubt. Its path starts after some of the surface's atoms have changed their bonds, whose barrier wasn't calculated.", "r²SCAN+rVV10": 1.35, "HSE06-D3(BJ)": 1.39, "rev-vdW-DF2": 1.39, "RPBE": 1.4, "ωB97M-V": 1.44}, {"member": "Cl", "note": "Its own record lists a doubt. Its path starts after some of the surface's atoms have changed their bonds, whose barrier wasn't calculated. In its path's product the new halogen lies nearer to a second cation, Ga92.", "r²SCAN+rVV10": 2.03, "HSE06-D3(BJ)": 2.05, "rev-vdW-DF2": 2.13, "RPBE": 3.03, "ωB97M-V": 2.25}], "agreement": {"margin": 0.03, "all methods but RPBE": {"on_each_member's_sign": {"agree": 2, "disagree": 0}, "on_each_pair's_order": {"agree": 1, "disagree": 0}}, "all methods": {"on_each_member's_sign": {"agree": 2, "disagree": 0}, "on_each_pair's_order": {"agree": 1, "disagree": 0}}, "HSE06-D3(BJ) against r²SCAN+rVV10": {"on_each_member's_sign": {"agree": 2, "disagree": 0}, "on_each_pair's_order": {"agree": 1, "disagree": 0}, "mean_difference": 0.03, "mean_absolute_difference_as_percent_of_the_mean_size": 1.8, "mean_absolute_difference_in_changes_between_members_as_percent_of_their_mean_size": 2.9}, "rev-vdW-DF2 against r²SCAN+rVV10": {"on_each_member's_sign": {"agree": 2, "disagree": 0}, "on_each_pair's_order": {"agree": 1, "disagree": 0}, "mean_difference": 0.07, "mean_absolute_difference_as_percent_of_the_mean_size": 4.1, "mean_absolute_difference_in_changes_between_members_as_percent_of_their_mean_size": 8.8}, "ωB97M-V against r²SCAN+rVV10": {"on_each_member's_sign": {"agree": 2, "disagree": 0}, "on_each_pair's_order": {"agree": 1, "disagree": 0}, "mean_difference": 0.155, "mean_absolute_difference_as_percent_of_the_mean_size": 9.2, "mean_absolute_difference_in_changes_between_members_as_percent_of_their_mean_size": 19.1}, "RPBE against r²SCAN+rVV10": {"on_each_member's_sign": {"agree": 2, "disagree": 0}, "on_each_pair's_order": {"agree": 1, "disagree": 0}, "mean_difference": 0.525, "mean_absolute_difference_as_percent_of_the_mean_size": 31.1, "mean_absolute_difference_in_changes_between_members_as_percent_of_their_mean_size": 139.7}}}, {"quantity": "the saddle's energy from the gas, in eV", "methods_and_checks": ["Plane-wave PAW DFT on slabs in the DFT code, with no zero-point terms. A learned potential proposed the structures, r²SCAN+rVV10 converged them, and any other method is a single point on those. This sort of step hasn't been checked against measurements. Where 17 saddles from the same search were set against experiments, mostly for small molecules on silicon and metals, r²SCAN+rVV10's energy from the gas was off by 0.38 eV on average (70% of their mean size), and too low in 16. RPBE has no dispersion term, so can put a state that dispersion binds, as it does a large adsorbed molecule, far too high. The methods' agreement is therefore also counted without it."], "members": [{"member": "F", "note": "Its own record lists a doubt. Its path starts after some of the surface's atoms have changed their bonds, whose barrier wasn't calculated.", "r²SCAN+rVV10": 0.04, "HSE06-D3(BJ)": 0.36, "rev-vdW-DF2": 0.35, "RPBE": 0.96, "ωB97M-V": 0.26}, {"member": "Cl", "note": "Its own record lists a doubt. Its path starts after some of the surface's atoms have changed their bonds, whose barrier wasn't calculated. In its path's product the new halogen lies nearer to a second cation, Ga92.", "r²SCAN+rVV10": 1.83, "HSE06-D3(BJ)": 1.83, "rev-vdW-DF2": 1.95, "RPBE": 3.03, "ωB97M-V": 2.06}], "agreement": {"margin": 0.03, "all methods but RPBE": {"on_each_member's_sign": {"agree": 2, "disagree": 0}, "on_each_pair's_order": {"agree": 1, "disagree": 0}}, "all methods": {"on_each_member's_sign": {"agree": 2, "disagree": 0}, "on_each_pair's_order": {"agree": 1, "disagree": 0}}, "HSE06-D3(BJ) against r²SCAN+rVV10": {"on_each_member's_sign": {"agree": 2, "disagree": 0}, "on_each_pair's_order": {"agree": 1, "disagree": 0}, "mean_difference": 0.16, "mean_absolute_difference_as_percent_of_the_mean_size": 17.1, "mean_absolute_difference_in_changes_between_members_as_percent_of_their_mean_size": 17.9}, "rev-vdW-DF2 against r²SCAN+rVV10": {"on_each_member's_sign": {"agree": 2, "disagree": 0}, "on_each_pair's_order": {"agree": 1, "disagree": 0}, "mean_difference": 0.215, "mean_absolute_difference_as_percent_of_the_mean_size": 23.0, "mean_absolute_difference_in_changes_between_members_as_percent_of_their_mean_size": 10.6}, "ωB97M-V against r²SCAN+rVV10": {"on_each_member's_sign": {"agree": 2, "disagree": 0}, "on_each_pair's_order": {"agree": 1, "disagree": 0}, "mean_difference": 0.225, "mean_absolute_difference_as_percent_of_the_mean_size": 24.1, "mean_absolute_difference_in_changes_between_members_as_percent_of_their_mean_size": 0.6}, "RPBE against r²SCAN+rVV10": {"on_each_member's_sign": {"agree": 2, "disagree": 0}, "on_each_pair's_order": {"agree": 1, "disagree": 0}, "mean_difference": 1.06, "mean_absolute_difference_as_percent_of_the_mean_size": 113.4, "mean_absolute_difference_in_changes_between_members_as_percent_of_their_mean_size": 15.6}}}, {"quantity": "the adsorption energy, in eV", "methods_and_checks": ["Plane-wave PAW DFT on slabs in the DFT code, with no zero-point terms. A learned potential proposed the structures, r²SCAN+rVV10 converged them, and any other method is a single point on those. This sort of step hasn't been checked against measurements. Where 17 saddles from the same search were set against experiments, mostly for small molecules on silicon and metals, r²SCAN+rVV10's energy from the gas was off by 0.38 eV on average (70% of their mean size), and too low in 16. RPBE has no dispersion term, so can put a state that dispersion binds, as it does a large adsorbed molecule, far too high. The methods' agreement is therefore also counted without it."], "members": [{"member": "F", "note": "Its own record lists a doubt. Its path starts after some of the surface's atoms have changed their bonds, whose barrier wasn't calculated.", "r²SCAN+rVV10": -1.31, "HSE06-D3(BJ)": -1.03, "rev-vdW-DF2": -1.05, "RPBE": -0.44, "ωB97M-V": -1.18}, {"member": "Cl", "note": "Its own record lists a doubt. Its path starts after some of the surface's atoms have changed their bonds, whose barrier wasn't calculated. In its path's product the new halogen lies nearer to a second cation, Ga92.", "r²SCAN+rVV10": -0.2, "HSE06-D3(BJ)": -0.22, "rev-vdW-DF2": -0.18, "RPBE": 0.05, "ωB97M-V": -0.2}], "agreement": {"margin": 0.03, "all methods but RPBE": {"on_each_member's_sign": {"agree": 2, "disagree": 0}, "on_each_pair's_order": {"agree": 1, "disagree": 0}}, "all methods": {"on_each_member's_sign": {"agree": 1, "disagree": 1}, "on_each_pair's_order": {"agree": 1, "disagree": 0}}, "HSE06-D3(BJ) against r²SCAN+rVV10": {"on_each_member's_sign": {"agree": 2, "disagree": 0}, "on_each_pair's_order": {"agree": 1, "disagree": 0}, "mean_difference": 0.13, "mean_absolute_difference_as_percent_of_the_mean_size": 19.9, "mean_absolute_difference_in_changes_between_members_as_percent_of_their_mean_size": 27.0}, "rev-vdW-DF2 against r²SCAN+rVV10": {"on_each_member's_sign": {"agree": 2, "disagree": 0}, "on_each_pair's_order": {"agree": 1, "disagree": 0}, "mean_difference": 0.14, "mean_absolute_difference_as_percent_of_the_mean_size": 18.5, "mean_absolute_difference_in_changes_between_members_as_percent_of_their_mean_size": 21.6}, "ωB97M-V against r²SCAN+rVV10": {"on_each_member's_sign": {"agree": 2, "disagree": 0}, "on_each_pair's_order": {"agree": 1, "disagree": 0}, "mean_difference": 0.065, "mean_absolute_difference_as_percent_of_the_mean_size": 8.6, "mean_absolute_difference_in_changes_between_members_as_percent_of_their_mean_size": 11.7}, "RPBE against r²SCAN+rVV10": {"on_each_member's_sign": {"agree": 1, "disagree": 1}, "on_each_pair's_order": {"agree": 1, "disagree": 0}, "mean_difference": 0.56, "mean_absolute_difference_as_percent_of_the_mean_size": 74.2, "mean_absolute_difference_in_changes_between_members_as_percent_of_their_mean_size": 55.9}}}, {"quantity": "the reaction energy, in eV", "methods_and_checks": ["Plane-wave PAW DFT on slabs in the DFT code, with no zero-point terms. A learned potential proposed the structures, r²SCAN+rVV10 converged them, and any other method is a single point on those. This sort of step hasn't been checked against measurements. Where 17 saddles from the same search were set against experiments, mostly for small molecules on silicon and metals, r²SCAN+rVV10's energy from the gas was off by 0.38 eV on average (70% of their mean size), and too low in 16. RPBE has no dispersion term, so can put a state that dispersion binds, as it does a large adsorbed molecule, far too high. The methods' agreement is therefore also counted without it."]}]}